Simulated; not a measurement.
{"formula": "Rh7Pt4Ga", "space_group": "P-1", "property": "Bader charges", "method": {"name": "r²SCAN, with Bader's analysis of the density", "program": "our DFT code", "known_error": "In our tests on over 100 crystals, our DFT code's and VASP's mean charges of an element differed by 0.01 e in the median, and by about 0.3 e at most, in perchlorates, where our DFT code's match a calculation with all the electrons."}, "notes": ["Sites are numbered by element in the order of the structure's list, and are given only where an element's atoms differ by 0.05 e or more.", "A Bader charge is not an oxidation state: in a salt it's usually smaller, and in an alloy it also counts how the atoms share the space.", "Our own script averages the atoms' charges, and gives any maximum of the density on a bond between two like atoms of a non-metal or metalloid to those atoms.", "Electrons between the atoms, as in an electride, count as an atom's unless the density has a maximum there.", "The values leave out spin–orbit coupling."], "structure": {"cell": {"a": 4.709, "b": 5.436, "c": 7.212, "alpha": 100.75, "beta": 96.24, "gamma": 106.85}, "sites": [["Rh", "1a", 0, 0, 0], ["Rh", "2i", 0.0024, 0.6678, 0.6706], ["Rh", "2i", 0.4969, 0.4123, 0.1621], ["Rh", "2i", 0.4965, 0.9142, 0.1589], ["Pt", "2i", 0.0039, 0.1725, 0.6769], ["Pt", "2i", 0.5001, 0.7485, 0.5009], ["Ga", "1c", 0, 0.5, 0]], "relaxed_in": "r²SCAN", "starting_structure": "a calculated one from the Alexandria database"}, "values": {"mean_charges_e": {"Rh": 0.02, "Pt": -0.24, "Ga": 0.78}, "charges_of_unlike_sites_e": {"Rh1": -0.03, "Rh2": 0.09, "Rh3": -0.03, "Rh4": 0.04, "Pt1": -0.28, "Pt2": -0.2}, "mean_basin_volumes_Å3": {"Rh": 13.9, "Pt": 15.7, "Ga": 10.5}}, "ground_state": {"method": "r²SCAN", "program": "our DFT code", "energy_above_hull_meV_per_atom": 26, "magnetic_order": "none"}, "run_times": {"this_property": ["Our DFT code, r²SCAN single point with Bader charges (12 atoms, 528 k-points): 32 s on 16 vCPUs (AMD EPYC)."]}}